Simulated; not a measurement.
{"formula": "YNbON2", "space_group": "P1", "property": "electric field gradients and quadrupole couplings", "method": {"name": "r²SCAN", "program": "dft", "known_error": "In our tests on 74 crystals, 83 quadrupole couplings of various elements lay typically 10% from the measured ones, and within 25% four times in five, though small ones can be far off."}, "notes": ["The gradients are for atoms at rest. Vzz is the tensor's principal value of largest size. A coupling is the size of eQVzz/h, for the isotope's tabulated quadrupole moment Q (Stone, IAEA, INDC(NDS)-0833, 2021). A site's number counts its element's sites in the structure's order.", "The remaining notes are on the crystal's structure and ground state.", "The gap in r²SCAN is typically 20 to 30% too narrow, by our tests."], "caution": "Some of these results are doubtful; see the notes after them.", "values": {"sites": {"Y1": {"Vzz_1e21_V_per_m2": -7.92, "asymmetry": 0.52}, "Y2": {"Vzz_1e21_V_per_m2": -6.77, "asymmetry": 0.68}, "Y3": {"Vzz_1e21_V_per_m2": -7.5, "asymmetry": 0.52}, "Y4": {"Vzz_1e21_V_per_m2": -5.96, "asymmetry": 0.62}, "Y5": {"Vzz_1e21_V_per_m2": 6.95, "asymmetry": 0.54}, "Y6": {"Vzz_1e21_V_per_m2": -6.25, "asymmetry": 0.29}, "Y7": {"Vzz_1e21_V_per_m2": -6.18, "asymmetry": 0.24}, "Y8": {"Vzz_1e21_V_per_m2": -7.37, "asymmetry": 0.95}, "Nb1": {"Vzz_1e21_V_per_m2": -7.22, "asymmetry": 0.42, "Vzz_axis": "towards a neighbouring N", "isotope": "93Nb", "quadrupole_coupling_size_MHz": 55.8, "highest_NQR_line_MHz": 9.17}, "Nb2": {"Vzz_1e21_V_per_m2": 3.89, "asymmetry": 0.88, "Vzz_axis": "at 86° to its shortest bond (to N)", "isotope": "93Nb", "quadrupole_coupling_size_MHz": 30.1, "highest_NQR_line_MHz": 4.69}, "Nb3": {"Vzz_1e21_V_per_m2": -8.89, "asymmetry": 0.35, "Vzz_axis": "towards a neighbouring N", "isotope": "93Nb", "quadrupole_coupling_size_MHz": 68.8, "highest_NQR_line_MHz": 11.4}, "Nb4": {"Vzz_1e21_V_per_m2": -3.75, "asymmetry": 0.29, "Vzz_axis": "at 31° to its shortest bond (to N)", "isotope": "93Nb", "quadrupole_coupling_size_MHz": 29.0, "highest_NQR_line_MHz": 4.81}, "Nb5": {"Vzz_1e21_V_per_m2": 5.57, "asymmetry": 0.42, "Vzz_axis": "at 76° to its shortest bond (to N)", "isotope": "93Nb", "quadrupole_coupling_size_MHz": 43.1, "highest_NQR_line_MHz": 7.08}, "Nb6": {"Vzz_1e21_V_per_m2": -8.95, "asymmetry": 0.49, "Vzz_axis": "towards a neighbouring N", "isotope": "93Nb", "quadrupole_coupling_size_MHz": 69.3, "highest_NQR_line_MHz": 11.3}, "Nb7": {"Vzz_1e21_V_per_m2": 4.64, "asymmetry": 0.94, "Vzz_axis": "at 86° to its shortest bond (to N)", "isotope": "93Nb", "quadrupole_coupling_size_MHz": 35.9, "highest_NQR_line_MHz": 5.52}, "Nb8": {"Vzz_1e21_V_per_m2": -7.94, "asymmetry": 0.41, "Vzz_axis": "towards a neighbouring N", "isotope": "93Nb", "quadrupole_coupling_size_MHz": 61.4, "highest_NQR_line_MHz": 10.1}, "O1": {"Vzz_1e21_V_per_m2": -2.28, "asymmetry": 0.45, "isotope": "17O", "quadrupole_coupling_size_MHz": 1.41, "highest_NQR_line_MHz": 0.409}, "O2": {"Vzz_1e21_V_per_m2": 2.56, "asymmetry": 0.68, "isotope": "17O", "quadrupole_coupling_size_MHz": 1.58, "highest_NQR_line_MHz": 0.442}, "O3": {"Vzz_1e21_V_per_m2": -2.7, "asymmetry": 0.51, "isotope": "17O", "quadrupole_coupling_size_MHz": 1.67, "highest_NQR_line_MHz": 0.48}, "O4": {"Vzz_1e21_V_per_m2": -2.04, "asymmetry": 0.81, "isotope": "17O", "quadrupole_coupling_size_MHz": 1.26, "highest_NQR_line_MHz": 0.345}, "O5": {"Vzz_1e21_V_per_m2": 2.02, "asymmetry": 0.19, "isotope": "17O", "quadrupole_coupling_size_MHz": 1.25, "highest_NQR_line_MHz": 0.373}, "O6": {"Vzz_1e21_V_per_m2": -2.5, "asymmetry": 0.9, "isotope": "17O", "quadrupole_coupling_size_MHz": 1.55, "highest_NQR_line_MHz": 0.416}, "O7": {"Vzz_1e21_V_per_m2": -1.97, "asymmetry": 0.46, "isotope": "17O", "quadrupole_coupling_size_MHz": 1.22, "highest_NQR_line_MHz": 0.353}, "O8": {"Vzz_1e21_V_per_m2": -2.87, "asymmetry": 0.21, "isotope": "17O", "quadrupole_coupling_size_MHz": 1.78, "highest_NQR_line_MHz": 0.528}, "N1": {"Vzz_1e21_V_per_m2": 1.86, "asymmetry": 0.5, "isotope": "14N", "quadrupole_coupling_size_MHz": 0.921, "highest_NQR_line_MHz": 0.807}, "N2": {"Vzz_1e21_V_per_m2": -2.12, "asymmetry": 0.68, "isotope": "14N", "quadrupole_coupling_size_MHz": 1.05, "highest_NQR_line_MHz": 0.964}, "N3": {"Vzz_1e21_V_per_m2": -2.78, "asymmetry": 0.53, "isotope": "14N", "quadrupole_coupling_size_MHz": 1.37, "highest_NQR_line_MHz": 1.21}, "N4": {"Vzz_1e21_V_per_m2": 2.74, "asymmetry": 0.4, "isotope": "14N", "quadrupole_coupling_size_MHz": 1.36, "highest_NQR_line_MHz": 1.15}, "N5": {"Vzz_1e21_V_per_m2": -3.05, "asymmetry": 0.76, "isotope": "14N", "quadrupole_coupling_size_MHz": 1.51, "highest_NQR_line_MHz": 1.41}, "N6": {"Vzz_1e21_V_per_m2": 2.84, "asymmetry": 0.87, "isotope": "14N", "quadrupole_coupling_size_MHz": 1.41, "highest_NQR_line_MHz": 1.36}, "N7": {"Vzz_1e21_V_per_m2": 2.12, "asymmetry": 0.86, "isotope": "14N", "quadrupole_coupling_size_MHz": 1.05, "highest_NQR_line_MHz": 1.01}, "N8": {"Vzz_1e21_V_per_m2": -2.36, "asymmetry": 0.61, "isotope": "14N", "quadrupole_coupling_size_MHz": 1.17, "highest_NQR_line_MHz": 1.05}, "N9": {"Vzz_1e21_V_per_m2": 1.82, "asymmetry": 0.8, "isotope": "14N", "quadrupole_coupling_size_MHz": 0.899, "highest_NQR_line_MHz": 0.855}, "N10": {"Vzz_1e21_V_per_m2": -2.06, "asymmetry": 0.36, "isotope": "14N", "quadrupole_coupling_size_MHz": 1.02, "highest_NQR_line_MHz": 0.855}, "N11": {"Vzz_1e21_V_per_m2": 2.6, "asymmetry": 0.8, "isotope": "14N", "quadrupole_coupling_size_MHz": 1.29, "highest_NQR_line_MHz": 1.22}, "N12": {"Vzz_1e21_V_per_m2": -2.54, "asymmetry": 0.8, "isotope": "14N", "quadrupole_coupling_size_MHz": 1.25, "highest_NQR_line_MHz": 1.19}, "N13": {"Vzz_1e21_V_per_m2": -2.48, "asymmetry": 0.71, "isotope": "14N", "quadrupole_coupling_size_MHz": 1.23, "highest_NQR_line_MHz": 1.14}, "N14": {"Vzz_1e21_V_per_m2": -2.77, "asymmetry": 0.5, "isotope": "14N", "quadrupole_coupling_size_MHz": 1.37, "highest_NQR_line_MHz": 1.2}, "N15": {"Vzz_1e21_V_per_m2": 2.78, "asymmetry": 0.59, "isotope": "14N", "quadrupole_coupling_size_MHz": 1.37, "highest_NQR_line_MHz": 1.23}, "N16": {"Vzz_1e21_V_per_m2": -2.85, "asymmetry": 0.76, "isotope": "14N", "quadrupole_coupling_size_MHz": 1.41, "highest_NQR_line_MHz": 1.32}}}, "structure": {"cell": {"a": 7.886, "b": 7.897, "c": 7.991, "alpha": 87.7, "beta": 89.93, "gamma": 89.83}, "sites": [["Y", "1a", 0, 0, 0], ["Y", "1a", 0.0062, 0.4929, 0.0077], ["Y", "1a", 0.0036, 0.9844, 0.5162], ["Y", "1a", 0.0112, 0.5124, 0.5017], ["Y", "1a", 0.4997, 0.4205, 0.4596], ["Y", "1a", 0.5087, 0.9437, 0.438], ["Y", "1a", 0.5046, 0.4349, 0.9483], ["Y", "1a", 0.5149, 0.9324, 0.9611], ["Nb", "1a", 0.2474, 0.2059, 0.2197], ["Nb", "1a", 0.2511, 0.2077, 0.7183], ["Nb", "1a", 0.2596, 0.734, 0.7208], ["Nb", "1a", 0.2701, 0.7162, 0.2128], ["Nb", "1a", 0.7411, 0.6977, 0.2235], ["Nb", "1a", 0.7415, 0.7132, 0.714], ["Nb", "1a", 0.7617, 0.2268, 0.7132], ["Nb", "1a", 0.774, 0.227, 0.2289], ["O", "1a", 0.0086, 0.7502, 0.1558], ["O", "1a", 0.0111, 0.6344, 0.7655], ["O", "1a", 0.1988, 0.4644, 0.2907], ["O", "1a", 0.3227, 0.4615, 0.6861], ["O", "1a", 0.5047, 0.2914, 0.2023], ["O", "1a", 0.507, 0.1783, 0.8147], ["O", "1a", 0.693, 0.9627, 0.1858], ["O", "1a", 0.8162, 0.9612, 0.7882], ["N", "1a", 0.0067, 0.1382, 0.268], ["N", "1a", 0.0072, 0.2536, 0.6691], ["N", "1a", 0.2, 0.7598, 0.489], ["N", "1a", 0.1975, 0.9636, 0.7862], ["N", "1a", 0.2072, 0.2701, 0.9896], ["N", "1a", 0.3096, 0.6563, 0.987], ["N", "1a", 0.3164, 0.9641, 0.1831], ["N", "1a", 0.3165, 0.1689, 0.4906], ["N", "1a", 0.5059, 0.6731, 0.3001], ["N", "1a", 0.5076, 0.7904, 0.6981], ["N", "1a", 0.6967, 0.1612, 0.4903], ["N", "1a", 0.6975, 0.4651, 0.684], ["N", "1a", 0.7081, 0.6666, 0.9863], ["N", "1a", 0.8049, 0.2582, 0.99], ["N", "1a", 0.8179, 0.4638, 0.2851], ["N", "1a", 0.8147, 0.7656, 0.4858]], "relaxed_in": "r²SCAN", "starting_structure": "a calculated one from the Open Quantum Materials Database"}, "ground_state": {"method": "r²SCAN", "program": "dft", "energy_above_hull_meV_per_atom": 48, "magnetic_order": "none"}, "notes_on_the_results": {"notes": ["By Löwdin's projections, Nb3's d orbitals hold 3.36 electrons, and dxy + dx²−y² − (dxz + dyz)/2 − dz² is −0.19, with z along the axis of Vzz; Nb6's d orbitals hold 3.35 electrons, and dxy + dx²−y² − (dxz + dyz)/2 − dz² is −0.15, with z along the axis of Vzz; Nb8's d orbitals hold 3.37 electrons, and dxy + dx²−y² − (dxz + dyz)/2 − dz² is −0.15, with z along the axis of Vzz. These counts move charge from anions to cations, so they compare only between sites with like neighbours, and to about 0.03 electron. A positive imbalance makes Vzz more positive, but uneven p orbitals, which aren't counted, often outweigh it.", "Where the asymmetry is near 1, Vzz's sign and axis say little."]}, "run_times": {"this_property": ["r²SCAN single point with electric field gradients (40 atoms, 90 k-points): 75 s on 16 vCPUs (Intel Xeon).", "r²SCAN single point (40 atoms, 90 k-points): 2.2 min on 16 vCPUs (Intel Xeon).", "Together these used 56 vCPU-minutes."]}}